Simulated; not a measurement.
{"formula": "AgCuAl2Se4", "space_group": "I-42m", "property": "point defect", "of": {"defect": "Cu vacancy"}, "method": {"name": "HSE06 supercell at one k-point, with the atoms held where r²SCAN left them after a search in PBEsol, and corrected for its size", "program": "VASP 6.6.1, with our DFT code for the band gap and the permittivities, and pydefect 0.10.1 for the correction", "known_error": "This sort of defect wasn't checked systematically, but donors' levels deeper than 0.1 eV were 0.3 eV from measured ones on average, and anion vacancies' 0.5 eV."}, "notes": ["Charges from +1 to −1 were calculated, in a supercell of 48 atoms whose images lie 10.6 Å apart. There, at one mean-value k-point, away from Γ, VASP relaxed six defect structures with PBEsol, and then, with r²SCAN, the best at each charge that the defect held. A relaxation stops, often at its first step in the second functional, once it is predicted to gain under 4 meV more in the first or 8 meV in the second, and that gain is counted. One that runs out of steps may have up to 50 meV left. The size correction (after Kumagai and Oba) uses a static permittivity of 8.3 to 8.9 by axis.", "A shallow level's depth isn't the hybrid's own, since the model takes its mass and permittivity from the study in r²SCAN.", "The remaining notes are on the crystal's structure and ground state.", "r²SCAN puts Cu's and Ag's filled d levels too high, so such a compound's gap is typically 0.6 to 1.1 eV too narrow, and can close."], "caution": "Some of these results are doubtful; see the notes after them.", "structure": {"cell": {"a": 5.595, "c": 11.775}, "sites": [["Ag", "2a", 0, 0, 0], ["Cu", "2b", 0, 0, 0.5], ["Al", "4d", 0, 0.5, 0.25], ["Se", "8i", 0.2346, 0.2346, 0.368]], "relaxed_in": "r²SCAN", "starting_structure": "a calculated one from the Alexandria database"}, "values": {"host_band_gap_eV": 1.75, "stable_charges": [0, -1], "transition_levels": [{"charges": "0/-1", "above_valence_band_eV": 0.14, "below_conduction_band_eV": 1.6, "kind": "shallow acceptor"}]}, "ground_state": {"method": "r²SCAN", "program": "our DFT code", "energy_above_hull_meV_per_atom": 34, "magnetic_order": "none"}, "notes_on_the_results": {"notes": ["VASP then ran HSE06 on two of the defect's structures and on the perfect cell, with the atoms held. Those are the states that were stable in r²SCAN or might become so, and the hybrid hasn't tested any other charge. The valence-band top is the perfect cell's highest level, moved by r²SCAN's step from its k-point to the true top, and the gap of 1.7 eV is HSE06's by our DFT code.", "As the Fermi level rises through the gap, the defect's charge goes from 0 to −1. (0/−1) is shallow: no deeper state of its hole was found, and a hydrogen-like model with a calculated band mass of 0.78 free-electron masses binds it by roughly 0.14 eV. No positive state was found to be stable in the gap.", "Counting from the valence-band top, the study from r²SCAN's energies, in the same gap, has (0/−1) shallow, about 0.14 eV from the valence-band top by a hydrogen-like model.", "At a charge of −1, its 4 nearest Se (at first 2.42 Å away) move about 0.1 Å inwards.", "In HSE06 some of the charge is in a band at a charge of 0, so that state is left out.", "These further numbers aren't settled. A state at a charge of 0 isn't counted, since some of the charge is in a band. If it is counted, then by HSE06's own states, at 0 and −1, (0/−1) lies 0.19 eV above the valence-band top. The energy of so spread a hole depends on the cell. At its one k-point, the perfect crystal's highest filled level lies 0.08 eV below the valence-band top, and the hole gains up to 0.12 eV by exchange with itself."]}, "run_times": {"this_property": ["Our DFT code, r²SCAN single point (8 atoms, 75 k-points): 11 s on 4 vCPUs (Intel Xeon Platinum 8488C).", "Our DFT code, HSE06 single point (8 atoms, 75 k-points): 35 s on 16 vCPUs (Intel Xeon).", "Our DFT code, r²SCAN single point with band energies (8 atoms, 147 k-points, bands at 4 k-points): 12 s on 4 vCPUs (Intel Xeon).", "Our DFT code, r²SCAN DFPT Γ-point phonons, permittivity and Born charges with their ground state (8 atoms, 147 k-points, 8×8×8 k-mesh for the density and further k-points of its own for the field's response): 3.2 min on 4 vCPUs (Intel Xeon 6975P-C).", "pydefect, finite-size charge corrections, 6 runs: 2 to 3 s each on 4 vCPUs (Intel Xeon), summing to 16 s.", "Its runs, timed or not, include those on the perfect crystal, and the semilocal search for the defect's structures."]}}